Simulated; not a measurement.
{"formula": "AgTaO3", "space_group": "R3c", "property": "the gap's shift by zero-point motion and by warming, and its slope", "method": {"name": "the gap with temperature, starting from the crystal as relaxed in r²SCAN", "program": "VASP 6.6.1; our DFT code; the learned potential PET-OMAD; the learned potential PET-MAD", "settings": {"functional": "r2SCAN"}, "run_in": "r²SCAN", "in_general": "Second-order perturbation theory (Allen, Heine and Cardona, non-adiabatic) shifts the ground state's band edges by PBEsol's or r²SCAN's harmonic phonons, corrected for long polar waves. Thermal expansion comes from a learned potential, which relaxes the crystal itself, and its effect from the ground state's method. Anharmonicity, spin–orbit coupling and excitons are omitted. PBE's zero-point shifts mostly lie within 25% of measured ones (Miglio and others, 2020), and slopes are usually too gentle. A run that names no functional takes r²SCAN where the tool allows that for the crystal, and otherwise PBEsol. In our tests on 15 crystals, r²SCAN's zero-point shifts were 40% over measured ones at the median. PBEsol's shifts are ABINIT's or Quantum ESPRESSO 7.5's, with our own pseudopotentials. r²SCAN's are VASP's, from displaced supercells. Our scripts join the sums and work out α, the expansion, supercells' force constants and, outside ABINIT, the longest waves.", "caveats": ["Its expansion is a learned potential's. Such potentials' expansions are typically 10 to 20% off measurement, and they often err on which axis expands more."]}, "values": {"zero-point_shift_of_the_gap_with_r²SCAN's_phonons_in_meV": null, "shift_of_the_gap_at_300_K_from_the_static_crystal's_with_r²SCAN's_phonons_in_meV": null, "change_of_the_gap_with_temperature_near_300_K_with_r²SCAN's_phonons_in_meV/K": null, "change_of_the_gap_with_temperature_near_300_K_at_a_fixed_lattice_with_r²SCAN's_phonons_in_meV/K": -0.195, "zero-point_shift_of_the_gap_at_a_fixed_lattice_with_r²SCAN's_phonons_in_meV": -344, "shift_of_the_gap_at_300_K_at_a_fixed_lattice_with_r²SCAN's_phonons_in_meV": -352, "band_gap_at_300_K_with_r²SCAN's_phonons_in_eV": null, "Fröhlich_coupling_α_of_the_more_strongly_coupled_carrier_with_r²SCAN's_phonons": 3.6}, "structure": {"cell": {"a": 5.522, "c": 13.766}, "sites": [["Ag", "6a", 0, 0, 0], ["Ta", "6a", 0, 0, 0.2511], ["O", "18b", -0.0006, 0.4417, 0.4982]], "relaxed_in": "r²SCAN", "starting_structure": "a measured one from the Crystallography Open Database"}, "notes_on_the_results": {"notes": ["The gap with temperature, by the non-adiabatic theory of Allen, Heine and Cardona in VASP, with r²SCAN's electrons and harmonic phonons in the ground state's own cell. Relaxed again in this calculation, the atoms move by up to 0.03 Å. Between the ground state's band edges this calculation has a gap of 2.26 eV.", "At a fixed lattice, zero-point motion moves the valence edge (at a point near k = (0.53, 0, 0.11)) by +265 meV and the conduction edge (at the zone-boundary point k = (0, 0.5, 1)) by −79, and so the gap by −344. At 300 K these are +374, +22 and −352 meV.", "For comparison, the long-range field of polar phonons alone would bind a hole by 278 meV (α = 3.6, with ⟨√m⟩² = 2.6 electron masses), and an electron by 133 meV (α = 1.7, with ⟨√m⟩² = 0.61 electron masses). That is Fröhlich's αħω, with ε∞ = 5.9, an ε₀ of about 190, which is too large to be sure of, and a mean polar phonon of 77 meV. The Born charges and ε∞ are by perturbation theory in our DFT code, with r²SCAN.", "The phonons' mean energy is 36 meV. The atoms' root mean square displacements along one axis at 0 and 300 K are, in pm: O 6.0 and 9.5; Ag 4.5 and 11.2; Ta 2.9 and 7.7.", "The thermal expansion is by the quasi-harmonic approximation to first order, in the learned potential PET-OMAD, on a structure that the potential relaxed and DFT didn't. Put on the ground state's own cell, it changes the volume by +0.49% at 0 K and +0.90% at 300 K, by which temperature it has changed a by +0.52% and c by −0.13%. In r²SCAN that moves the gap by +11 and +21 meV, with a slope of +0.051 meV/K near 300 K. Such potentials' expansions are typically 10 to 20% off measurement, and they often err on which axis expands more. A check by a second learned potential gave no usable result.", "At a fixed lattice, the gap changes by −0.195 meV/K near 300 K. With the expansion's +11 and +21 meV, its shifts at 0 and 300 K would be −333 and −331 meV, with a slope of −0.144 meV/K, but those totals count as no value.", "The phonons were calculated in one supercell, of 90 atoms and with one wave vector for its electrons, and interpolated to a mesh of 16×16×16, with a correction for longer polar waves. Halving that mesh moves the shifts at 0 and 300 K by 11 and 2 meV, and the slope by 0.04 meV/K. The sum's broadening, of 20 meV, makes the polar phonons' part of the slope a tenth or two too steep. The interpolation has the atoms' dipoles but not their quadrupoles, which overstates the piezoelectric coupling to sound, and can steepen the gap's fall by a few hundredths of a meV/K. Spin–orbit coupling is left out, which with Ta can change an edge and its shift."]}, "run_times": {"this_calculation": ["Our DFT code, r²SCAN single point, 5 runs (10 atoms): from 5 s (5×5×5 k-mesh) to 8 s (7×7×7 k-mesh) on 4 vCPUs (AMD EPYC), summing to 37 s.", "Our DFT code, r²SCAN DFPT permittivity and Born charges with their ground state (10 atoms, 5×5×5 k-mesh, 5×5×5 k-mesh for the density and further k-points of its own for the field's response): 18 s on 16 vCPUs (Intel Xeon).", "The learned potential PET-OMAD, relaxation, and quasi-harmonic phonons in supercells (10-atom unit cell): 60 s on 4 vCPUs (AMD EPYC).", "Our DFT code, r²SCAN single point with band energies, 8 runs (10 atoms, 4×4×4 k-mesh): from 4 s (bands at 1 k-point) to 7 s (bands at 42 k-points) on 4 vCPUs (AMD EPYC), summing to 46 s.", "The learned potential PET-MAD, relaxation, and quasi-harmonic phonons in supercells (10-atom unit cell): 76 s on 4 vCPUs (AMD EPYC)."]}}